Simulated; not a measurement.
{"formula": "MnRhIrO6", "space_group": "P-31c", "property": "electric field gradients and quadrupole couplings", "method": {"name": "r²SCAN+U (U = 1.7 eV on Mn)", "program": "our DFT code", "known_error": "In our tests on 74 crystals, none a known magnet or with a U, 83 quadrupole couplings lay typically 10% from the measured ones, but small ones can be far off, and in four salts with nearly degenerate d orbitals Fe's Mössbauer splittings were mostly 1.6 to 3 times too large."}, "notes": ["The gradients are for atoms at rest. Vzz is the tensor's principal value of largest size. A coupling is the size of eQVzz/h, for the isotope's tabulated quadrupole moment Q (Stone, IAEA, INDC(NDS)-0833, 2021). The gradients are calculated with harder PAW data than usual, which can change the gradients at elements other than Ir by about a tenth.", "Spin–orbit coupling is left out, which can move the gradients at and beside Ir. In our tests it moved some heavy elements' by next to nothing, and Bi's in Bi₂Se₃ by over half.", "The gradient at Ir is less sure than the known error says. In our repeats of gradients over 0.3 × 10²¹ V/m² that passed our other checks, our DFT code's and VASP's sizes differed by over a quarter at 17 of 48 sites of Ni and 12 of 44 of Ir, against 4% of all others.", "The gradients are those of the magnetic state, whose order, uneven filling of the orbitals or slight distortion can give a site a gradient or an asymmetry that the structure's symmetry forbids. Where it makes a site's atoms differ, the largest is given. An NQR line leaves out the hyperfine field of that order, which would split it.", "The remaining notes are on the crystal's structure and ground state.", "The magnetic orders were compared without spin–orbit coupling, which is strong on Rh and Ir, and can change which is lowest.", "r²SCAN+U can choose the wrong magnetic order, or give one to a crystal that really has none."], "caution": "Some of these results are doubtful; see the notes after them.", "values": {"sites": {"Mn": {"Vzz_1e21_V_per_m2": 1.5, "asymmetry": 0.0, "isotope": "55Mn", "quadrupole_coupling_size_MHz": 12.0, "highest_NQR_line_MHz": 3.59}, "Rh": {"Vzz_1e21_V_per_m2": null}, "O": {"Vzz_1e21_V_per_m2": -7.66, "asymmetry": 0.17, "isotope": "17O", "quadrupole_coupling_size_MHz": 4.74, "highest_NQR_line_MHz": 1.41}}}, "structure": {"cell": {"a": 5.034, "c": 8.692}, "sites": [["Mn", "2b", 0, 0, 0], ["Rh", "2c", "1/3", "2/3", 0.25], ["Ir", "2d", "2/3", "1/3", 0.25], ["O", "12i", 0.0043, 0.3487, 0.6265]], "relaxed_in": "r²SCAN+U (U = 1.7 eV on Mn)", "starting_structure": "a calculated one from the Alexandria database"}, "ground_state": {"method": "r²SCAN+U", "program": "our DFT code", "energy_above_hull_meV_per_atom": 153, "magnetic_order": "ferrimagnetic", "kind_of_order_is_decided_in_this_method": false}, "notes_on_the_results": {"notes": ["In 10²¹ V/m², Vzz comes out as +0.17 (asymmetry 0.00) at Rh. That isn't given as a value, since it changes much with the k-points.", "By Löwdin's projections, Ir's d orbitals hold 6.77 electrons, and dxy + dx²−y² − (dxz + dyz)/2 − dz² is +0.04, with z along the axis of Vzz. These counts move charge from anions to cations, so they compare only between sites with like neighbours, and to about 0.03 electron. A positive imbalance makes Vzz more positive, but uneven p orbitals, which aren't counted, often outweigh it.", "At Mn and O, a coarser mesh of k-points may change the gradient by up to a quarter, or by 0.04 × 10²¹ V/m² where it is small.", "The remaining notes are on the crystal's structure and ground state.", "The electrons with a U may settle in several states, and this is the lowest that a search found in this cell.", "The crystal comes out as a metal with its U, which suits insulators: a U favours moments, and an order of charges or orbitals that would open a gap can be missed."]}, "run_times": {"this_property": ["Our DFT code, r²SCAN+U single point with electric field gradients, 2 runs (18 atoms, spin-polarised, 800 eV cutoff): 93 s (600 k-points) and 2.5 min (1,296 k-points) on 16 vCPUs (AMD EPYC).", "Our DFT code, r²SCAN+U single point (18 atoms, 600 k-points, spin-polarised): 44 s on 16 vCPUs (AMD EPYC).", "Together these used 77 vCPU-minutes."]}}